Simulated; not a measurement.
{"formula": "Y2HfS5", "space_group": "Cmcm", "property": "orbital make-up of the electronic states", "method": {"name": "r²SCAN+rVV10, with Löwdin's projections of the states", "program": "our DFT code", "known_error": "In our tests on 61 crystals, our DFT code and VASP agreed within 0.05 eV on a centre and 1 point on a share nine times in ten, but another choice of orbitals often changes a share by 10 to 60% of itself, and typically moves a centre by 0.1 eV, or by 0.3 for an early metal's d and 0.7 for a metal's p."}, "notes": ["Our DFT code projects the states on free atoms' orbitals, made orthogonal by Löwdin's method, and our own script averages over energy, so counts and shares are approximate.", "A shell's centre is the mean energy of the middle 80% of its filled states, over all its element's atoms, and its marks are the means around their 10% and 90% points. Its count includes its share of the bonds, so a formally empty shell has one too.", "Energies are from the valence-band top, and states are counted down to −17 eV. A shell may have gaps between its marks, so its centre is a mean and needn't be a level. Weight in a distant band can pull a mark far out, and the centre too.", "The shares of the highest filled and the lowest empty state are means over any states that are degenerate with them. Those within 0.3 eV can differ, since a flatter band nearby can outweigh that state.", "The rest of the states lies in shells that aren't named, such as most elements' outer s, or in no orbital, as between the atoms. Most metals' empty p shells aren't projected on, so their neighbours' counts and shares take in part of that weight.", "The d shell of Y is wide enough to take in part of the neighbours' states, so its weight in the filled states can be too high.", "These states are calculated without spin–orbit coupling, which would split Hf 5d.", "The remaining notes are on the crystal's structure and ground state.", "The gap in r²SCAN+rVV10 is typically 20 to 30% too narrow, by our tests."], "structure": {"cell": {"a": 5.177, "b": 12.996, "c": 12.648}, "sites": [["Y", "8f", 0, 0.1456, 0.0621], ["Hf", "4c", 0, 0.8082, 0.25], ["S", "4c", 0, 0.2659, 0.25], ["S", "8f", 0, 0.0493, 0.6231], ["S", "8f", 0, 0.31, 0.5842]], "relaxed_in": "r²SCAN+rVV10", "starting_structure": "a calculated one from the Alexandria database"}, "values": {"filled_shells": {"Y 4d": {"electrons_per_atom": 1.7, "centre_eV": null, "lower_mark_eV": null, "upper_mark_eV": -1.1}, "Hf 5d": {"electrons_per_atom": 2.5, "centre_eV": null, "lower_mark_eV": null, "upper_mark_eV": -1.5}, "S 3p": {"electrons_per_atom": 4.7, "centre_eV": -2.18, "lower_mark_eV": -3.7, "upper_mark_eV": -0.8}}, "shares_within_0.3_eV_of_the_valence_band_top_percent": {"S 3p": 89, "Y 4d": 6, "Hf 5d": 2, "the rest": 4}, "shares_within_0.3_eV_of_the_conduction_band_bottom_percent": {"Hf 5d": 46, "Y 4d": 39, "S 3p": 7, "the rest": 8}, "shares_of_the_highest_filled_state_percent": {"S 3p": 90, "Y 4d": 6, "Hf 5d": 1, "the rest": 3}, "shares_of_the_lowest_empty_state_percent": {"Y 4d": 48, "Hf 5d": 38, "S 3p": 4, "the rest": 9}}, "ground_state": {"method": "r²SCAN+rVV10", "program": "our DFT code", "energy_above_hull_meV_per_atom": 116, "magnetic_order": "none"}, "notes_on_the_results": {"notes": ["Part of Y 4d lies far down, among the s bands, which pull its lower mark down to −11.8 eV, and can pull its centre too, which comes out at −3.50 eV, so neither is given as a value.", "Part of Hf 5d lies far down, among the s bands, which pull its lower mark down to −11.0 eV, and can pull its centre too, which comes out at −3.59 eV, so neither is given as a value.", "The remaining notes are on the crystal's structure and ground state.", "The crystal lies 116 meV per atom above another structure of this formula, a measured one (COD 2106527) in space group Pnma."]}, "run_times": {"this_property": ["Our DFT code, r²SCAN+rVV10 single point with density of states (16 atoms, 75 k-points, 720-point k-mesh for the density of states): 78 s on 16 vCPUs (Intel Xeon)."]}}